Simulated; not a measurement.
{"formula": "Zr2NiPt", "space_group": "P2_1/m", "property": "relaxed structure and formation energy", "method": {"name": "r²SCAN", "program": "dft", "known_error": "On alloys and other crystals with few anions or none in our tests, it missed measured formation enthalpies by 0.05 eV per atom and volumes by 1.5% on average. Its competing phases and elements may have used any of our builds. Put on one zero, their energies agreed within 0.13 meV per atom in nine of ten, but about one magnetic run in fifty ended in another state."}, "notes": ["A learned potential took the relaxation's first steps, and DFT finished it. No distortion of lower symmetry was looked for, except any that an order of spins or orbitals brings, so the crystal may be unstable against one.", "The values with spin–orbit coupling rest on a further run, with no atom moved. All the others leave it out.", "The hull is built from a list of measured and predicted phases of these elements, in the same method. Most of those were relaxed by a learned potential and then loosely by DFT, which in a few left the potential's cell as it was.", "In our tests the cohesive energies of 22 transition metals missed by 0.4 eV per atom on average, and a compound carries its elements' errors in proportion.", "The states at the Fermi level are averaged over about 0.1 eV.", "A label such as Zr1 counts that element's sites, in the structure's order.", "The formation energy is relative to ω-Zr (lower in r²SCAN than its usual form), ferromagnetic fcc Ni and fcc Pt.", "Our list of phases has no other structure of this formula, so none was compared."], "values": {"formation_energy_eV_per_atom": -0.829, "energy_above_hull_meV_per_atom": 2, "cohesive_energy_eV_per_atom": 6.26, "band_gap_eV": 0.0, "states_at_fermi_level_per_eV_per_atom": 0.45, "unenhanced_sommerfeld_coefficient_mJ_per_K2_per_mol_of_atoms": 1.07, "density_g_per_cm3": 10.1, "volume_Å3_per_atom": 17.92, "magnetic_order": "none", "formation_energy_with_spin_orbit_eV_per_atom": -0.83, "band_gap_with_spin_orbit_eV": 0.0, "states_at_fermi_level_with_spin_orbit_per_eV_per_atom": 0.44, "dimensions_of_bonding": 3, "is_polar": false, "nearest_neighbours_Å": {"Zr–Ni": 2.7, "Ni–Pt": 2.75}, "neighbours": {"Zr1": "4 Ni (2 at 2.70, 1 at 2.73 and 1 at 2.93 Å), 3 Pt (2 at 2.75 and 1 at 2.85 Å) and 6 Zr (1 at 3.31, 3 at 3.43 and 2 at 3.48 Å)", "Zr2": "3 Ni (2 at 2.72 and 1 at 2.90 Å), 4 Pt (2 at 2.76, 1 at 2.82 and 1 at 2.84 Å) and 8 Zr at 3.31 to 3.55 Å", "Ni": "7 Zr at 2.70 to 2.93 Å and 2 Pt at 2.75 Å", "Pt": "2 Ni at 2.75 Å and 7 Zr at 2.75 to 2.85 Å"}, "lowest_mixture_of_other_formulas": [{"formula": "ZrNi", "space_group": "Cmcm", "share_of_atoms": 0.5, "formation_energy_eV_per_atom": -0.456, "structure_is_from": "the Materials Project"}, {"formula": "ZrPt", "space_group": "Cmcm", "share_of_atoms": 0.5, "formation_energy_eV_per_atom": -1.207, "structure_is_from": "the Materials Project"}], "energy_above_that_mixture_meV_per_atom": 2}, "structure": {"cell": {"a": 5.394, "b": 4.161, "c": 6.737, "beta": 108.49}, "sites": [["Zr", "2e", 0.214, 0.25, 0.433], ["Zr", "2e", 0.223, 0.25, 0.9261], ["Ni", "2e", 0.6797, 0.25, 0.2977], ["Pt", "2e", 0.6712, 0.25, 0.7907]], "relaxed_in": "r²SCAN", "before_relaxation": {"source": "a calculated one from the Alexandria database", "space_group": "P2_1/m", "cell": {"a": 5.401, "b": 4.199, "c": 6.814, "beta": 108.75}, "sites": [["Zr", "2e", 0.2119, 0.25, 0.4319], ["Zr", "2e", 0.2224, 0.25, 0.9261], ["Ni", "2e", 0.678, 0.25, 0.2979], ["Pt", "2e", 0.6708, 0.25, 0.7903]]}}, "notes_on_the_results": {"notes": ["The relaxed crystal is itself among the listed phases, one from Alexandria.", "No lower state came from starting with parallel or opposed spins."]}, "run_times": {"relaxation_and_ground_state": ["The learned potential PET-OMat, first guess at the structure, which DFT may not use (8 atoms): 11 s on 4 vCPUs (AMD EPYC).", "r²SCAN single point, 8 runs (8 atoms): from 13 s (240 k-points, light settings) to 33 s (240 k-points, spin-polarised, light settings) on 4 vCPUs (AMD EPYC), summing to 2.7 min.", "r²SCAN single point, 5 runs: from 12 s (8 atoms, 616 k-points) to 21 s (16 atoms, 120 k-points, spin-polarised, light settings) on 16 vCPUs (AMD EPYC), summing to 84 s.", "r²SCAN relaxation, 2 runs (8 atoms): 11 s (270 k-points, 6 steps) and 16 s (616 k-points, 5 steps) on 16 vCPUs (AMD EPYC).", "r²SCAN single point with band energies (8 atoms, 300 k-points, bands at 420 k-points): 11 s on 16 vCPUs (AMD EPYC).", "r²SCAN single point with density of states (8 atoms, 150 k-points, 1,200-point k-mesh for the density of states): 12 s on 16 vCPUs (AMD EPYC).", "r²SCAN+SOC single point with density of states (8 atoms, 150 k-points, 1,200-point k-mesh for the density of states): 34 s on 16 vCPUs (AMD EPYC).", "Together these used 56 vCPU-minutes."]}}